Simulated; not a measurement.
{"formula": "LaMn2Ir3", "space_group": "P6/mmm", "property": "relaxed structure and formation energy", "method": {"name": "r²SCAN", "program": "dft", "known_error": "On magnetic metals in our tests, it missed measured formation enthalpies by 0.08 eV per atom and volumes by 2% on average. Its competing phases and elements may have used any of our builds. Put on one zero, their energies agreed within 0.13 meV per atom in nine of ten, but about one magnetic run in fifty ended in another state."}, "notes": ["A learned potential took the relaxation's first steps, and DFT finished it. No distortion of lower symmetry was looked for, except any that an order of spins or orbitals brings, so the crystal may be unstable against one.", "In our tests the cohesive energies of 22 transition metals missed by 0.4 eV per atom on average, and a compound carries its elements' errors in proportion.", "The states at the Fermi level are averaged over about 0.1 eV.", "The formation energy is relative to double hcp La, antiferromagnetic δ-Mn (lower in r²SCAN than its usual form) and fcc Ir.", "Our list of phases has no other structure of this formula, so none was compared.", "r²SCAN can give a metal moments that are too large, or that the real one lacks, and can choose the wrong order.", "r²SCAN's large moments on Mn made several metals' volumes over 5% too large in our tests."], "values": {"formation_energy_eV_per_atom": -0.545, "energy_above_hull_meV_per_atom": 55, "cohesive_energy_eV_per_atom": 5.84, "band_gap_eV": 0.0, "states_at_fermi_level_per_eV_per_atom": 0.57, "unenhanced_sommerfeld_coefficient_mJ_per_K2_per_mol_of_atoms": 1.34, "density_g_per_cm3": 13.07, "volume_Å3_per_atom": 17.48, "magnetic_order": "ferromagnetic", "kind_of_order_is_decided_in_this_method": true, "net_moment_μB_per_formula_unit": 6.96, "formation_energy_with_spin_orbit_eV_per_atom": -0.546, "band_gap_with_spin_orbit_eV": 0.0, "states_at_fermi_level_with_spin_orbit_per_eV_per_atom": 0.52, "dimensions_of_bonding": 3, "is_polar": false, "nearest_neighbours_Å": {"Mn–Ir": 2.56, "La–Mn": 3.16}, "neighbours": {"La": "6 Mn at 3.16 Å, 12 Ir at 3.40 Å and 2 La at 4.04 Å", "Mn": "6 Ir at 2.56 Å, 3 La at 3.16 Å and 3 Mn at 3.16 Å", "Ir": "4 Mn at 2.56 Å, 4 Ir at 2.74 Å and 4 La at 3.40 Å [icosahedron]"}, "lowest_mixture_of_other_formulas": [{"formula": "LaIr2", "space_group": "Fd-3m", "share_of_atoms": 0.5, "formation_energy_eV_per_atom": -0.781, "structure_is_from": "the Materials Project"}, {"formula": "Mn2Ir", "space_group": "Cmmm", "share_of_atoms": 0.5, "formation_energy_eV_per_atom": -0.42, "structure_is_from": "our own calculations"}], "energy_above_that_mixture_meV_per_atom": 55}, "structure": {"cell": {"a": 5.478, "c": 4.036}, "sites": [["La", "1a", 0, 0, 0], ["Mn", "2c", "1/3", "2/3", 0], ["Ir", "3g", 0.5, 0, 0.5]], "relaxed_in": "r²SCAN", "before_relaxation": {"source": "a calculated one from the Alexandria database", "space_group": "P6/mmm", "cell": {"a": 5.473, "c": 4.05}, "sites": [["La", "1a", 0, 0, 0], ["Mn", "2c", "1/3", "2/3", 0], ["Ir", "3g", 0.5, 0, 0.5]]}}, "notes_on_the_results": {"notes": ["The values with spin–orbit coupling rest on a further run, with no atom moved and the spins started along c. All the others leave it out. The coupling's change in the states at the Fermi level is only rough, above all near a band's edge, since its tetrahedra aren't corrected for the bands' curvature.", "The hull is built from a list of measured and predicted phases of these elements, in the same method. Most of those were relaxed by a learned potential and then loosely by DFT, which in a few left the potential's cell as it was. Where a further search of such a phase's structure and magnetic order ended lower and lowers the hull, that result counts."]}, "run_times": {"relaxation_and_ground_state": ["The learned potential PET-OMat, first guess at the structure, which DFT may not use (6 atoms): 12 s on 4 vCPUs (Intel Xeon).", "r²SCAN single point, 10 runs (spin-polarised): from 7 s (6 atoms, 150 k-points) to 22 s (6 atoms, 1,200 k-points) on 4 vCPUs, summing to 2.2 min.", "r²SCAN single point, 6 runs (spin-polarised): from 13 s (12 atoms, 320 k-points, light settings) to 33 s (12 atoms, 600 k-points) on 16 vCPUs, summing to 1.8 min.", "r²SCAN relaxation, 5 runs (spin-polarised): from 8 s (6 atoms, 972 k-points, 4 steps) to 21 s (12 atoms, 180 k-points, 5 steps) on 16 vCPUs, summing to 62 s.", "r²SCAN single point with band energies (6 atoms, 1,200 k-points, bands at 171 k-points, spin-polarised): 33 s on 16 vCPUs (Intel Xeon).", "r²SCAN single point with density of states (6 atoms, 189 k-points, 1,512-point k-mesh for the density of states, spin-polarised): 15 s on 4 vCPUs (AMD EPYC).", "r²SCAN+SOC single point with density of states (6 atoms, 189 k-points, 1,512-point k-mesh for the density of states): 14 s on 16 vCPUs (AMD EPYC).", "Together these used 69 vCPU-minutes."]}}